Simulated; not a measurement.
{"formula": "Mg4Pt2Cu", "space_group": "R-3m", "property": "electric field gradients and quadrupole couplings", "method": {"name": "r²SCAN", "program": "dft", "known_error": "These runs use's own PAW data, which differ from the ground state's."}, "notes": ["The gradients are for atoms at rest. Vzz is the tensor's principal value of largest size. A coupling is the size of eQVzz/h, for the isotope's tabulated quadrupole moment Q (Stone, IAEA, INDC(NDS)-0833, 2021). A site's number counts its element's sites in the structure's order.", "Spin–orbit coupling is left out, which can move the gradients at and beside Pt. In our tests it moved some heavy elements' by next to nothing, and Bi's in Bi₂Se₃ by over half.", "We haven't compared a gradient at Pt with measurement, so the known error doesn't cover it."], "caution": "Some of these results are doubtful; see the notes after them.", "structure": {"cell": {"a": 4.446, "c": 21.152}, "sites": [["Mg", "6c", 0, 0, 0.1292], ["Mg", "6c", 0, 0, 0.3829], ["Pt", "6c", 0, 0, 0.2562], ["Cu", "3a", 0, 0, 0]], "relaxed_in": "r²SCAN", "starting_structure": "a calculated one from the Alexandria database"}, "values": {"sites": {"Mg1": {"Vzz_1e21_V_per_m2": -1.15, "asymmetry": 0.0, "isotope": "25Mg", "quadrupole_coupling_size_MHz": 5.52, "highest_NQR_line_MHz": 1.66}, "Mg2": {"Vzz_1e21_V_per_m2": 1.33, "asymmetry": 0.0, "isotope": "25Mg", "quadrupole_coupling_size_MHz": 6.38, "highest_NQR_line_MHz": 1.91}, "Pt": {"Vzz_1e21_V_per_m2": 2.02, "asymmetry": 0.0, "Vzz_axis": "along c (towards a neighbouring Mg)"}, "Cu": {"Vzz_1e21_V_per_m2": 0.8, "asymmetry": 0.0, "isotope": "63Cu", "quadrupole_coupling_size_MHz": 4.26, "highest_NQR_line_MHz": 2.13}}}, "ground_state": {"method": "r²SCAN", "program": "dft", "energy_above_hull_meV_per_atom": 26, "magnetic_order": "none"}, "notes_on_the_results": {"notes": ["By Löwdin's projections in the DFT code, Pt's d orbitals hold 9.54 electrons, and dxy + dx²−y² − (dxz + dyz)/2 − dz² is −0.01, with z along the axis of Vzz. These counts move charge from anions to cations, so they compare only between sites with like neighbours, and to about 0.03 electron. A positive imbalance makes Vzz more positive, but uneven p orbitals, which aren't counted, often outweigh it.", "The gradient at Pt is what is left of large parts that cancel.", "At Mg1, Mg2 and Cu, a coarser mesh of k-points may change the gradient by up to a quarter, or by 0.04 × 10²¹ V/m² where it is small."]}, "run_times": {"this_property": ["r²SCAN single point with electric field gradients (7 atoms, 4,000 k-points): 51 s on 4 vCPUs (Intel Xeon).", "r²SCAN single point with electric field gradients on a coarser k-mesh as a check (7 atoms, 1,568 k-points): 42 s on 4 vCPUs (Intel Xeon).", "r²SCAN single point (7 atoms, 864 k-points): 21 s on 4 vCPUs (AMD EPYC).", "Together these used 7.6 vCPU-minutes."]}}